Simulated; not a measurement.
{"formula": "Hf3N4", "space_group": "I-43d", "property": "point defect", "of": {"defect": "V on Hf's site"}, "method": {"name": "HSE06 supercell at one k-point, with the atoms held where r²SCAN left them after a search in PBEsol, and corrected for its size", "program": "VASP 6.6.1, with our DFT code for the band gap and the permittivities, and pydefect 0.10.1 for the correction", "known_error": "Twelve levels of V to Ni in five semiconductors, none an oxide or halide, lay 0.2 eV too near the valence band on average and up to 0.75."}, "notes": ["Only the nearest neighbours are listed, so longer bonds may be left out.", "The remaining notes are on the crystal's structure and ground state.", "The measured crystal that matches it was made under high pressure, and may be only metastable at normal pressure.", "A real form can lie above another if it is made at high pressure or temperature. DFT can also misrank two forms, as r²SCAN puts rutile above anatase, and hcp Co above bcc.", "The gap in r²SCAN is typically 20 to 30% too narrow, by our tests.", "With spin–orbit coupling a gap in r²SCAN is usually too narrow, so it needn't be nearer the real one than the gap without."], "caution": "Some of these results are doubtful; see the notes after them.", "structure": {"cell": {"a": 6.708}, "sites": [["Hf", "12a", 0.375, 0, 0.25], ["N", "16c", 0.0649, 0.0649, 0.0649]], "relaxed_in": "r²SCAN", "starting_structure": "a measured one from the Crystallography Open Database"}, "values": {"host_band_gap_eV": 1.95, "stable_charges": [1, 0, -1, -2], "transition_levels": [{"charges": "+1/0", "above_valence_band_eV": 0.15, "below_conduction_band_eV": 1.79}, {"charges": "0/-1", "above_valence_band_eV": 0.96, "below_conduction_band_eV": 0.98}, {"charges": "-1/-2", "above_valence_band_eV": 1.83, "below_conduction_band_eV": 0.12}]}, "ground_state": {"method": "r²SCAN", "program": "our DFT code", "energy_above_hull_meV_per_atom": 87, "magnetic_order": "none"}, "notes_on_the_results": {"notes": ["Charges from +1 to −3 were calculated, in a supercell of 56 atoms whose images lie 9.5 Å apart. There, at one mean-value k-point, away from Γ, VASP relaxed 24 defect structures with PBEsol, and then, with r²SCAN, the best at each charge that the defect held. A relaxation stops, often at its first step in the second functional, once it is predicted to gain under 4 meV more in the first or 8 meV in the second, and that gain is counted. One that runs out of steps may have up to 50 meV left. The size correction (after Kumagai and Oba) uses a static permittivity of 41.", "VASP then ran HSE06 on four of the defect's structures and on the perfect cell, with the atoms held. Those are the states that were stable in r²SCAN or might become so, and the hybrid hasn't tested any other charge. The valence-band top is the perfect cell's highest level, moved by r²SCAN's step from its k-point to the true top, and the gap of 1.9 eV is HSE06's by our DFT code. These values leave out spin–orbit coupling, which narrows the ground state's gap by 0.11 eV.", "As the Fermi level rises through the gap, the defect's charge goes from +1 to 0, then −1, then −2. (+1/0) lies 0.15 eV above the valence-band top and 1.79 eV below the conduction-band bottom. (0/−1) lies 0.96 eV above the valence-band top and 0.98 eV below the conduction-band bottom. (−1/−2) lies 1.83 eV above the valence-band top and 0.12 eV below the conduction-band bottom.", "Counting from the valence-band top, the study from r²SCAN's energies, in the same gap, has (+1/0) at 0.56 eV; (0/−1) at 1.19 eV; (−1/−2) at 1.81 eV.", "At a charge of +1, it has 6 N at 2.00 to 2.15 Å, where Hf had 8 N at 2.19 to 2.46 Å (of which 2 N are now 2.91 Å away), and lies 0.4 Å off the site. At a charge of 0, with one unpaired electron and 86% of the atoms' spin on one V, it has 6 N at 2.05 to 2.20 Å, where Hf had 8 N at 2.19 to 2.46 Å (of which 2 N are now 2.87 Å away), and lies 0.3 Å off the site. At a charge of −1, with two unpaired electrons and 92% of the atoms' spin on one V, it has 6 N at 2.15 to 2.20 Å, where Hf had 8 N at 2.19 to 2.46 Å (of which 2 N are now 2.85 Å away), and lies 0.3 Å off the site. At a charge of −2, with three unpaired electrons and 87% of the atoms' spin on one V, it has 6 N at 2.17 to 2.26 Å, where Hf had 8 N at 2.19 to 2.46 Å (of which 2 N are now 2.95 Å away), and lies 0.4 Å off the site.", "Where V has a partly filled d or f shell, its levels are less sure, since its structures and spins are r²SCAN's, and a hybrid too can misplace such a shell. That near the conduction-band bottom, and at so high a charge, (−1/−2) may not lie in the gap at all, given the error of the correction for the cell's size.", "The remaining notes are on the crystal's structure and ground state.", "The crystal lies 87 meV per atom above another structure of this formula, one from OQMD in space group C2/m."]}, "run_times": {"this_property": ["Our DFT code, HSE06 single point with band energies (14 atoms, 5×5×5 k-mesh, bands at 1 k-point): 54 s on 16 vCPUs (AMD EPYC).", "Our DFT code, r²SCAN single point with band energies (14 atoms, 5×5×5 k-mesh, bands at 4 k-points): 10 s on 4 vCPUs (AMD EPYC).", "Our DFT code, r²SCAN DFPT Γ-point phonons, permittivity and Born charges with their ground state (14 atoms, 6×6×6 k-mesh, further k-points of its own for the field's response): 65 s on 16 vCPUs (AMD EPYC).", "pydefect, finite-size charge corrections, 28 runs: 2 to 3 s each on 4 vCPUs, summing to 69 s.", "Its runs, timed or not, include those on the perfect crystal, and the semilocal search for the defect's structures."]}}